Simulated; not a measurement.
{"material": "amorphous Zr₅₂.₅Cu₁₇.₉Ni₁₄.₆Al₁₀Ti₅", "nominal_atomic_percent": {"Al": 10.0, "Cu": 17.9, "Ni": 14.6, "Ti": 5.0, "Zr": 52.5}, "how_its_cells_were_made": "The learned potential PET-MAD-S 1.6 cooled 6 melts of about 100 atoms (starting temperature 2000 to 2300 K) at 22 to 26 K/ps, with its pressure corrected to DFT's, to 45% of their starting temperature, and then to 300 K in a few ps. VASP, in r²SCAN at one k-point, without spin, then relaxed each glass's atoms and volume at 0 K. So fast a quench leaves more disorder than a real glass has, and the composition may really crystallise or unmix.", "cell": "Number 3 of 6. One cell's values scatter about the glass's.", "atoms_in_the_cell": {"Al": 10, "Cu": 18, "Ni": 15, "Ti": 5, "Zr": 53}, "structure": {"method": "A learned potential's quench, relaxed in r²SCAN by VASP.", "cubic_cell_side_angstrom": 12.251, "positions_angstrom": {"Al": [[10.57, 1.65, 1.42], [1.68, 9.54, 4.61], [12.24, 10.05, 11.82], [2.58, 11.05, 11.96], [10.73, 11.73, 10.46], [7.77, 0.74, 1.73], [11.97, 5.41, 5.56], [2.98, 6.77, 0.38], [9.72, 5.21, 9.43], [7.59, 6.14, 3.47]], "Cu": [[7.36, 10.9, 5.35], [2.02, 2.15, 3.72], [7.22, 10.45, 0.95], [2.87, 6.89, 2.82], [8.86, 10.48, 9.18], [6.35, 8.62, 2.99], [9.67, 9.36, 11.26], [11.91, 4.29, 10.25], [3.33, 11.19, 2.06], [1.23, 11.12, 9.88], [3.65, 4.12, 4.74], [11.24, 8.46, 1.32], [0.64, 6.51, 1.12], [0.58, 7.51, 3.59], [1.36, 5.95, 10.83], [4.67, 7.59, 10.68], [8.34, 10.38, 3.14], [8.57, 6.8, 11.16]], "Ni": [[4.26, 11.41, 7.33], [8.59, 2.57, 0.29], [5.48, 0.21, 5.37], [5.88, 4.28, 3.04], [8.89, 3.01, 5.36], [8.61, 5.54, 1.07], [10.42, 1.29, 6.35], [7.02, 1.73, 3.89], [2.67, 6.36, 8.84], [3.44, 2.69, 11.42], [0.65, 2.63, 1.72], [3.84, 9.1, 3.29], [6.72, 6.76, 6.38], [7.42, 1.96, 10.46], [2.21, 0.56, 7.25]], "Ti": [[1.5, 3.94, 12.19], [9.28, 0.72, 8.42], [4.7, 1.99, 3.55], [7.7, 1.08, 6.12], [7.77, 4.39, 11.18]], "Zr": [[10.19, 2.35, 10.53], [5.89, 2.81, 0.62], [8.49, 8.39, 4.91], [0.15, 12.11, 5.62], [10.9, 4.4, 0.71], [9.37, 7.83, 8.42], [11.58, 9.44, 8.95], [8.52, 8.09, 1.38], [6.41, 0.02, 8.56], [1.97, 3.52, 9.07], [3.65, 4.37, 1.89], [10.99, 3.5, 7.5], [0.44, 12.2, 2.46], [0.08, 0.92, 8.49], [6.05, 6.15, 0.91], [0.11, 6.39, 8.32], [5.34, 2.86, 9.49], [11.31, 3.03, 4.08], [4.24, 4.95, 7.41], [4.69, 9.14, 0.72], [1.15, 4.76, 3.19], [4.98, 6.66, 4.44], [5.79, 11.39, 3.02], [3.18, 0.72, 9.74], [1.99, 10.02, 7.45], [10.5, 6.34, 3.19], [11.1, 9.86, 3.7], [2.99, 12.02, 4.67], [0.53, 1.05, 11.66], [2.96, 1.36, 1.18], [4.74, 9.65, 5.49], [10.08, 11.08, 1.12], [8.48, 3.49, 2.72], [6.78, 6.14, 8.94], [9.79, 10.72, 6.6], [4.4, 10.23, 9.71], [4.36, 7.88, 7.8], [11.53, 8.26, 6.0], [4.27, 5.04, 10.84], [7.01, 8.94, 10.73], [4.27, 1.94, 6.77], [9.68, 0.36, 3.96], [7.95, 3.28, 8.16], [9.09, 5.61, 6.22], [5.26, 12.17, 11.95], [1.64, 9.14, 1.73], [11.24, 7.14, 11.22], [2.2, 6.85, 5.76], [2.01, 8.48, 10.49], [1.41, 3.05, 6.13], [6.45, 4.0, 5.45], [6.97, 9.31, 7.56], [8.1, 12.06, 11.26]]}}, "density": {"method": "The volume that VASP's r²SCAN gave after the learned potential's quench.", "known_error": "Against 31 measured amorphous metals it was 3% high on average, and its root-mean-square error in a change was 9%.", "g_per_cm3": 6.65}, "resistivity": {"method": "Calculated by the Kubo–Greenwood formula, in r²SCAN without spin, by our plane-wave PAW DFT code, at 500 eV on a shifted 3×3×3 mesh. The formula's delta function is broadened to a half-width of 0.1 eV at 1/e of its height. The conductivity is averaged over the axes. The structure is VASP's relaxed one, with no thermal motion, so the temperature enters only by the Fermi function. Spin–orbit coupling, localisation beyond the cell, and a real sample's impurities, voids and surfaces are left out.", "known_error": "It narrowly missed our bar on 93 measured amorphous metals with under 40% of Mn, Fe and Co. It was about 10% low on average, and the root-mean-square error of the logarithm was 26% (32% among films), against 53% for one constant. By a split made afterwards, the 71 that are based on transition metals give 21% against 28%, with 83% of clearly different pairs in the right order, where our bar is 85%. All ten that measure over 300 µΩ cm came out at 0.4 to 0.7 of that. Only one of the 93 held nitrogen, and none was a boride or phosphide of an early transition metal.", "cautions": ["Some of these results are doubtful; see the notes after them."], "at_300_k_microohm_cm": 180.0, "at_other_broadenings_microohm_cm": {"0.05 eV": 193.0, "0.2 eV": 175.0, "0.4 eV": 163.0}, "notes_on_the_results": {"cautions": ["In this cell, the program found no broadening at which the conductivity is level at 300 K.", "Among the checked alloys that were calculated at 100 to 200 µΩ cm, one constant did as well as this method (22%), so a small difference from another such alloy may not be real."]}}, "density_of_states": {"method": "Our sums over the same levels, in r²SCAN without spin, by our plane-wave PAW DFT code, each broadened by exp(−x²/s²) with s = 0.15 eV, and counting both spins.", "known_error": "It wasn't checked against measurements. A measured Sommerfeld coefficient is larger than the bare one, by the electrons' coupling to vibrations and spins.", "at_the_fermi_level_per_ev_and_atom": 0.85}, "run_times": ["r²SCAN ground state and Kubo–Greenwood sums in our DFT code (101 atoms): 382 s on 16 vCPUs (AMD EPYC)."]}